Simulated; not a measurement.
{"formula": "TlMgGaF6", "space_group": "Imma", "property": "relaxed structure and formation energy", "method": {"name": "r²SCAN", "program": "our DFT code", "known_error": "On oxides and halides in our tests, it missed measured formation enthalpies by 0.07 eV per atom and volumes by 1% on average. Its competing phases and elements may have used any of our builds. Put on one zero, their energies agreed within 0.13 meV per atom in nine of ten, but about one magnetic run in fifty ended in another state."}, "notes": ["A learned potential took the relaxation's first steps, and DFT finished it. No distortion of lower symmetry was looked for, except any that an order of spins or orbitals brings, so the crystal may be unstable against one.", "The values with spin–orbit coupling rest on a further run, with no atom moved. All the others leave it out. In our tests on six compounds, our DFT code and VASP differed by 0.01 eV per atom on average in the coupling's effect on the formation energy.", "The hull is built from a list of measured and predicted phases of these elements, in the same method. Most of those were relaxed by a learned potential and then loosely by DFT, which in a few left the potential's cell as it was.", "Without spin–orbit coupling, which lowers free atoms of Tl, Pb, Bi and Po, the cohesive energy is too high.", "A label such as F1 counts that element's sites, in the structure's order.", "The formation energy is relative to hcp Tl, hcp Mg, α-Ga and F₂ molecules.", "Our list of phases has no other structure of this formula, so none was compared.", "Without spin–orbit coupling, the gap in r²SCAN of a halide of Tl or Pb is typically about 10% too narrow.", "With spin–orbit coupling a gap in r²SCAN is usually too narrow, so it needn't be nearer the real one than the gap without."], "structure": {"cell": {"a": 7.143, "b": 7.236, "c": 10.182}, "sites": [["Tl", "4e", 0, 0.25, 0.587], ["Mg", "4c", 0.25, 0.25, 0.25], ["Ga", "4a", 0, 0, 0], ["F", "4e", 0, 0.25, 0.3261], ["F", "4e", 0, 0.25, 0.9361], ["F", "16j", 0.1889, 0.0536, 0.1212]], "relaxed_in": "r²SCAN", "before_relaxation": {"source": "a calculated one from the Alexandria database", "space_group": "Imma", "cell": {"a": 7.264, "b": 7.375, "c": 10.327}, "sites": [["Tl", "4e", 0, 0.25, 0.5854], ["Mg", "4c", 0.25, 0.25, 0.25], ["Ga", "4a", 0, 0, 0], ["F", "4e", 0, 0.25, 0.3261], ["F", "4e", 0, 0.25, 0.9351], ["F", "16j", 0.1888, 0.0535, 0.1212]]}}, "values": {"formation_energy_eV_per_atom": -3.036, "energy_above_hull_meV_per_atom": 0, "cohesive_energy_eV_per_atom": 4.36, "band_gap_eV": 5.91, "gap_is_direct": false, "least_direct_gap_eV": 5.92, "density_g_per_cm3": 5.21, "volume_Å3_per_atom": 14.62, "magnetic_order": "none", "formation_energy_with_spin_orbit_eV_per_atom": -3.013, "band_gap_with_spin_orbit_eV": 5.55, "least_direct_gap_with_spin_orbit_eV": 5.57, "dimensions_of_bonding": 3, "is_polar": false, "nearest_neighbours_Å": {"Ga–F": 1.87, "Mg–F": 1.95, "Tl–F": 2.66}, "neighbours": {"Tl": "5 F (1 at 2.66 and 4 at 3.14 Å) [4 more F at 3.38 Å]", "Mg": "6 F (2 at 1.95 and 4 at 1.98 Å) [MgF₆ octahedron, angles 86 to 94°]", "Ga": "6 F (4 at 1.87 and 2 at 1.92 Å) [GaF₆ octahedron]", "F1": "2 Mg at 1.95 Å (133° apart) and 1 Tl at 2.66 Å", "F2": "2 Ga at 1.92 Å (140° apart)", "F3": "1 Ga at 1.87 Å, 1 Mg at 1.98 Å and 1 Tl at 3.14 Å"}, "shortest_distances_of_other_pairs_Å": {"Mg–Mg": 3.57, "Mg–Ga": 3.6, "Ga–Ga": 3.62, "Tl–Mg": 3.87}, "lowest_mixture_of_other_formulas": [{"formula": "TlGaF4", "space_group": "C2/c", "share_of_atoms": 0.667, "formation_energy_eV_per_atom": -2.636, "structure_is_by_analogy": true}, {"formula": "MgF2", "space_group": "P4_2/mnm", "share_of_atoms": 0.333, "formation_energy_eV_per_atom": -3.835, "structure_is_from": "the Materials Project"}], "energy_above_that_mixture_meV_per_atom": 0}, "notes_on_the_results": {"notes": ["Through its 5 F, Tl shares corners with 6 Mg and 4 Ga. Through its 6 F, Mg shares corners with 6 Tl, 2 Mg (Mg–F–Mg 133°) and 4 Ga. Through its 6 F, Ga shares corners with 4 Tl, 4 Mg and 2 Ga (Ga–F–Ga 140°).", "No moments survive from a start with parallel spins.", "The band gap is indirect, from a point near k = (0.25, 0, 1) to a point near k = (0, 0.17, 1). At their nearest, the two edges' k-points lie 0.26 Å⁻¹ apart. The least direct gap lies at a point near k = (0, 0.17, 1). Here k is in the reciprocal axes of the conventional cell."]}, "run_times": {"relaxation_and_ground_state": ["The learned potential PET-MAD, first guess at the structure, which DFT may not use (18 atoms): 12 s on 4 vCPUs (AMD EPYC).", "Our DFT code, r²SCAN single point, 2 runs (18 atoms): 4 s (3×3×3 k-mesh) and 16 s (48 k-points, spin-polarised) on 4 vCPUs (AMD EPYC).", "Our DFT code, r²SCAN relaxation, 2 runs (18 atoms): 7 s (48 k-points, 6 steps) and 11 s (144 k-points, 2 steps) on 16 vCPUs (AMD EPYC).", "Our DFT code, r²SCAN single point with band energies (18 atoms, 48 k-points, bands at 55 k-points): 7 s on 16 vCPUs (AMD EPYC).", "Our DFT code, r²SCAN single point with band energies (18 atoms, 48 k-points, bands at 15 k-points): 15 s on 4 vCPUs (AMD EPYC).", "Our DFT code, r²SCAN+SOC single point with band energies, 2 runs (18 atoms, 3×3×3 k-mesh): 7 s (bands at 12 k-points) and 11 s (with a search for the band edges over many further k-points) on 16 vCPUs (AMD EPYC).", "Together these used 15 vCPU-minutes."]}}